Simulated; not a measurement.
{"formula": "Al2Si2O7", "space_group": "C2/c", "property": "point defect", "of": {"defect": "interstitial Al"}, "method": {"name": "HSE06 supercell at one k-point, with the atoms held where r²SCAN left them after a search in PBEsol, and corrected for its size", "program": "VASP 6.6.1, with our DFT code for the band gap and the permittivities, and pydefect 0.10.1 for the correction", "known_error": "This sort of defect wasn't checked systematically, but donors' levels deeper than 0.1 eV were 0.3 eV from measured ones on average, and anion vacancies' 0.5 eV."}, "notes": ["Charges from +3 to +1 were calculated, in a supercell of 88 atoms whose images lie 9.5 Å apart. There, at one mean-value k-point, away from Γ, VASP relaxed eight defect structures with PBEsol, and then, with r²SCAN, the best at each charge that the defect held. A relaxation stops, often at its first step in the second functional, once it is predicted to gain under 4 meV more in the first or 8 meV in the second, and that gain is counted. One that runs out of steps may have up to 50 meV left. The size correction (after Kumagai and Oba) uses a static permittivity of 5.7 to 7.1 by axis.", "Only its likeliest places were calculated, so a lower one may have been missed. Only the nearest neighbours are listed, so longer bonds may be left out.", "The remaining notes are on the crystal's structure and ground state.", "The gap in r²SCAN is typically 20 to 30% too narrow, by our tests."], "caution": "Some of these results are doubtful; see the notes after them.", "structure": {"cell": {"a": 6.91, "b": 7.656, "c": 9.4, "beta": 111.5}, "sites": [["Al", "8f", 0.1753, 0.0743, 0.4782], ["Si", "8f", 0.2386, 0.2533, 0.7953], ["O", "4e", 0, 0.6817, 0.25], ["O", "8f", 0.1078, 0.0901, 0.1055], ["O", "8f", 0.2144, 0.4209, 0.106], ["O", "8f", 0.2192, 0.2685, 0.366]], "relaxed_in": "r²SCAN", "starting_structure": "a calculated one from the Materials Project"}, "values": {"host_band_gap_eV": 7.19, "stable_charges": null, "transition_levels": [{"charges": "+3/+1", "above_valence_band_eV": 5.16, "below_conduction_band_eV": 2.02}, {"charges": "+1/0", "above_valence_band_eV": null, "below_conduction_band_eV": null}]}, "ground_state": {"method": "r²SCAN", "program": "our DFT code", "energy_above_hull_meV_per_atom": 8, "magnetic_order": "none"}, "notes_on_the_results": {"notes": ["VASP then ran HSE06 on three of the defect's structures and on the perfect cell, with the atoms held. Those are the states that were stable in r²SCAN or might become so, and the hybrid hasn't tested any other charge. The valence-band top is the perfect cell's highest level, moved by r²SCAN's step from its k-point to the true top, and the gap of 7.2 eV is HSE06's by our DFT code.", "The study in r²SCAN has these doubts. No charge more negative than +1 was calculated. The defect may rearrange again to take more carriers, so which of those are stable isn't known. The hybrid ran only on its structures, so a level beside a charge of 0 isn't settled here either.", "As the Fermi level rises through the gap, the defect's charge seems to go from +3 to +1, then 0. (+3/+1) lies 5.16 eV above the valence-band top and 2.02 eV below the conduction-band bottom. It takes more than one electron at once (negative U), and there the charge +2 lies 0.46 eV higher. (+1/0) is shallow: no supercell had that charge, and a hydrogen-like model with a calculated band mass of 0.44 free-electron masses binds it by roughly 0.15 eV. No negative state was found to be stable in the gap.", "Counting from the valence-band top, the study from r²SCAN's energies, in the same gap, has (+3/+1) at 5.19 eV; (+1/0) shallow, about 0.15 eV from the conduction-band bottom by a hydrogen-like model. Not all of that study's levels are settled.", "At a charge of +3, it has 6 O at 1.80 to 2.02 Å, and 2 Al atoms have moved 1.3 Å away from it. At a charge of +1, it has 4 O at 1.80 to 2.12 Å, and 2 Al atoms have moved 1.4 to 1.5 Å away from it.", "No run was made at a charge of 0, so a deeper state there isn't ruled out. No run was made at a negative charge, since the search stops where PBEsol shows no level of the defect's own for more electrons, so such a state isn't ruled out. No search was made for a distortion that traps its electron on the host's atoms, and one so light is taken to stay free.", "HSE06 often makes so wide a gap too narrow, by a few tenths of an eV or, in the widest, by over 2 eV, so levels may lie further from one edge or both than is given, and one just inside the true gap may be missed."]}, "run_times": {"this_property": ["Our DFT code, r²SCAN single point (22 atoms, 45 k-points): 8 s on 4 vCPUs (AMD EPYC).", "Our DFT code, HSE06 single point (22 atoms, 30 k-points): 32 s on 16 vCPUs (AMD EPYC).", "Our DFT code, r²SCAN single point with band energies (22 atoms, 108 k-points, bands at 4 k-points): 6 s on 16 vCPUs (AMD EPYC).", "Our DFT code, r²SCAN DFPT Γ-point phonons, permittivity and Born charges with their ground state (22 atoms, 45 k-points, further k-points of its own for the field's response): 4 s on one H100 GPU.", "pydefect, finite-size charge corrections, 14 runs: 2 to 4 s each on 4 vCPUs (AMD EPYC), summing to 34 s.", "Its runs, timed or not, include those on the perfect crystal, and the semilocal search for the defect's structures."]}}